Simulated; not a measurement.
{"formula": "CdGa4As4S", "space_group": "R3m", "property": "point defect", "of": {"defect": "S on As's site", "site": ["As", "3a", 0, 0, 0.0521]}, "method": {"name": "HSE06 supercell at one k-point, with the atoms held where r²SCAN left them after a search in PBEsol, and corrected for its size", "program": "VASP 6.6.1, with our DFT code for the band gap and the permittivities, and pydefect 0.10.1 for the correction", "known_error": "This sort of defect wasn't checked systematically, but donors' levels deeper than 0.1 eV were 0.3 eV from measured ones on average, and anion vacancies' 0.5 eV."}, "notes": ["Only the nearest neighbours are listed, so longer bonds may be left out.", "A shallow level's depth isn't the hybrid's own, since the model takes its mass and permittivity from the study in r²SCAN."], "caution": "Some of these results are doubtful; see the notes after them.", "values": {"host_band_gap_eV": 1.24, "stable_charges": [1, 0], "transition_levels": [{"charges": "+1/0", "above_valence_band_eV": 1.24, "below_conduction_band_eV": 0.0, "kind": "shallow donor"}]}, "structure": {"cell": {"a": 4.02, "c": 49.762}, "sites": [["Cd", "3a", 0, 0, 0], ["Ga", "3a", 0, 0, 0.1997], ["Ga", "3a", 0, 0, 0.4016], ["Ga", "3a", 0, 0, 0.5984], ["Ga", "3a", 0, 0, 0.8006], ["As", "3a", 0, 0, 0.0521], ["As", "3a", 0, 0, 0.2492], ["As", "3a", 0, 0, 0.4512], ["As", "3a", 0, 0, 0.8502], ["S", "3a", 0, 0, 0.6447]], "relaxed_in": "r²SCAN", "starting_structure": "a calculated one from the Materials Project"}, "ground_state": {"method": "r²SCAN", "program": "our DFT code", "energy_above_hull_meV_per_atom": 7, "magnetic_order": "none"}, "notes_on_the_results": {"notes": ["Charges from +1 to −1 were calculated, in a supercell of 70 atoms whose images lie 10.6 Å apart. There, at one mean-value k-point, away from Γ, VASP relaxed eleven defect structures with PBEsol, and then, with r²SCAN, the best at each charge that the defect held. A relaxation stops, often at its first step in the second functional, once it is predicted to gain under 4 meV more in the first or 8 meV in the second, and that gain is counted. One that runs out of steps may have up to 50 meV left. The size correction (after Kumagai and Oba) uses a static permittivity of 12.7 to 13.0 by axis. Of three sites it is on the one that is lowest at a charge of +1, by 0.26 and 0.37 eV in PBEsol. Its other charges were started only there, and on another site its levels may differ. Of the four sites that As has, only three were calculated.", "VASP then ran HSE06 on two of the defect's structures and on the perfect cell, with the atoms held. Those are the states that were stable in r²SCAN or might become so, and the hybrid hasn't tested any other charge. The valence-band top is the perfect cell's highest level, moved by r²SCAN's step from its k-point to the true top, and the gap of 1.2 eV is HSE06's by our DFT code.", "As the Fermi level rises through the gap, the defect's charge goes from +1 to 0. (+1/0) is shallow: no deeper state of its electron was found, and a hydrogen-like model with a calculated band mass of 0.08 free-electron masses binds it by under 0.01 eV. No negative state was found to be stable in the gap.", "Counting from the valence-band top, the study from r²SCAN's energies, in the same gap, has (+1/0) shallow, under 0.01 eV from the conduction-band bottom by a hydrogen-like model.", "At a charge of +1, it has 3 Ga at 2.48 Å and 1 Cd at 2.61 Å, where As had 3 Ga at 2.46 Å and 1 Cd at 2.59 Å.", "In HSE06 some of the charge is in a band at a charge of 0, so that state is left out.", "At a charge of −1 the extra electrons spread widely from each of the search's usual starting structures that settled in PBEsol, whose conduction band lies too low. So four distorted starting structures were relaxed again at a k-point where that band lies 0.49 eV higher. The lowest structure that kept those electrons localised was relaxed in r²SCAN at the usual k-point, and kept them there too.", "These further numbers aren't settled. A state at a charge of 0 isn't counted, since some of the charge is in a band. If it is counted, then by HSE06's own states, at +1 and 0, (+1/0) lies 0.54 eV inside the conduction band. The energy of so spread an electron depends on the cell. At its one k-point, the perfect crystal's lowest empty level lies 0.83 eV above the conduction-band bottom, and the electron gains up to 0.08 eV by exchange with itself.", "The remaining notes are on the crystal's structure and ground state.", "At its size, the gap in r²SCAN is typically 20 to 40% too narrow, by our tests, and can be under half the real one."]}, "run_times": {"this_property": ["Our DFT code, r²SCAN single point (10 atoms, 49 k-points): 11 s on 4 vCPUs (AMD EPYC).", "Our DFT code, HSE06 single point (10 atoms, 100 k-points): 47 min on 16 vCPUs (AMD EPYC).", "Our DFT code, r²SCAN single point with band energies (10 atoms, 100 k-points, bands at 4 k-points): 13 s on 4 vCPUs (AMD EPYC).", "Our DFT code, r²SCAN DFPT Γ-point phonons, permittivity and Born charges with their ground state (10 atoms, 121 k-points, 484-point k-mesh for the density and further k-points of its own for the field's response): 3.7 min on 16 vCPUs (AMD EPYC).", "pydefect, finite-size charge corrections, 12 runs: 2 to 3 s each on 4 vCPUs, summing to 30 s.", "Its runs, timed or not, include those on the perfect crystal, and the semilocal search for the defect's structures."]}}